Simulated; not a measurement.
{"series": "Guests in β-W, between the sites", "what_changes": "the guest", "about": "These values are gathered from the members' own records, and the series may have further members that aren't given here. A pair of members is compared in the methods that have both. The methods disagree on it if two put it in opposite orders, each by more than any stated margin, and it's otherwise too close to tell if one is within that margin. Signs are counted likewise. A percentage is null where the mean size is within the margin. Agreement between methods doesn't show that they're right.", "quantities": [{"quantity": "the solution energy from the guest's element, in eV", "methods_and_checks": ["Calculated in the DFT code at 0 K, at r²SCAN's structures, which began from a learned potential's search. The other methods are single points. These solution energies haven't been checked against measurements."], "members": [{"member": "Li", "r²SCAN": 5.42, "PBEsol": 5.29, "RPBE": 5.24, "optB86b-vdW": 5.2}, {"member": "Be", "r²SCAN": 3.68, "PBEsol": 3.59, "RPBE": 3.46, "optB86b-vdW": 3.49}, {"member": "Si", "r²SCAN": 5.31, "PBEsol": 5.02, "RPBE": 4.96, "optB86b-vdW": 5.03}, {"member": "Cr", "r²SCAN": 6.04, "PBEsol": 5.63, "RPBE": 5.51, "optB86b-vdW": 5.45}, {"member": "Mn", "r²SCAN": 5.34, "PBEsol": 4.8, "RPBE": 4.73, "optB86b-vdW": 4.65}, {"member": "Fe", "r²SCAN": 5.31, "PBEsol": 4.6, "RPBE": 4.62, "optB86b-vdW": 4.5}, {"member": "Co", "r²SCAN": 4.92, "PBEsol": 4.55, "RPBE": 4.52, "optB86b-vdW": 4.44}, {"member": "Ni", "r²SCAN": 4.86, "PBEsol": 4.68, "RPBE": 4.62, "optB86b-vdW": 4.57}, {"member": "Cu", "r²SCAN": 6.02, "PBEsol": 5.85, "RPBE": 5.79, "optB86b-vdW": 5.75}, {"member": "Zn", "r²SCAN": 6.85, "PBEsol": 6.64, "RPBE": 6.63, "optB86b-vdW": 6.53}, {"member": "Ru", "r²SCAN": 6.9, "PBEsol": 6.79, "RPBE": 6.45, "optB86b-vdW": 6.58}, {"member": "Rh", "r²SCAN": 6.78, "PBEsol": 6.6, "RPBE": 6.33, "optB86b-vdW": 6.42}, {"member": "Pd", "r²SCAN": 7.61, "PBEsol": 7.29, "RPBE": 7.12, "optB86b-vdW": 7.14}, {"member": "Ag", "r²SCAN": 9.76, "PBEsol": 9.29, "RPBE": 9.23, "optB86b-vdW": 9.16}, {"member": "Ir", "r²SCAN": 7.0, "PBEsol": 6.9, "RPBE": 6.51, "optB86b-vdW": 6.67}], "agreement": {"margin": 0.05, "PBEsol against r²SCAN": {"on_each_member's_sign": {"agree": 15, "disagree": 0}, "on_each_pair's_order": {"agree": 96, "disagree": 2, "too_close_to_tell": 7}, "mean_difference": -0.285, "mean_absolute_difference_as_percent_of_the_mean_size": 4.7, "mean_absolute_difference_in_changes_between_members_as_percent_of_their_mean_size": 13.0}, "RPBE against r²SCAN": {"on_each_member's_sign": {"agree": 15, "disagree": 0}, "on_each_pair's_order": {"agree": 97, "disagree": 2, "too_close_to_tell": 6}, "mean_difference": -0.405, "mean_absolute_difference_as_percent_of_the_mean_size": 6.6, "mean_absolute_difference_in_changes_between_members_as_percent_of_their_mean_size": 11.6}, "optB86b-vdW against r²SCAN": {"on_each_member's_sign": {"agree": 15, "disagree": 0}, "on_each_pair's_order": {"agree": 98, "disagree": 2, "too_close_to_tell": 5}, "mean_difference": -0.415, "mean_absolute_difference_as_percent_of_the_mean_size": 6.8, "mean_absolute_difference_in_changes_between_members_as_percent_of_their_mean_size": 13.1}}}, {"quantity": "the migration barrier as an interstitial, along the easiest direction, in eV", "methods_and_checks": ["Calculated in the DFT code at 0 K, at r²SCAN's structures, which began from a learned potential's search. The other methods are single points. Fast diffusers' activation energies in Ti and Zr were on average 24% off the measured ones. That misses our mark for the values."], "members": [{"member": "Li", "r²SCAN": 0.26, "PBEsol": 0.27, "RPBE": 0.26, "optB86b-vdW": 0.27}, {"member": "Be", "r²SCAN": 0.32, "PBEsol": 0.33, "RPBE": 0.31, "optB86b-vdW": 0.32}, {"member": "Si", "r²SCAN": 0.21, "PBEsol": 0.25, "RPBE": 0.23, "optB86b-vdW": 0.25}, {"member": "Cr", "r²SCAN": 0.85, "PBEsol": 0.75, "RPBE": 0.78, "optB86b-vdW": 0.76}, {"member": "Mn", "r²SCAN": 0.95, "PBEsol": 0.83, "RPBE": 0.86, "optB86b-vdW": 0.83}, {"member": "Fe", "r²SCAN": 0.78, "PBEsol": 0.69, "RPBE": 0.71, "optB86b-vdW": 0.69}, {"member": "Co", "r²SCAN": 0.62, "PBEsol": 0.55, "RPBE": 0.55, "optB86b-vdW": 0.55}, {"member": "Ni", "r²SCAN": 0.6, "PBEsol": 0.6, "RPBE": 0.59, "optB86b-vdW": 0.59}, {"member": "Cu", "r²SCAN": 0.54, "PBEsol": 0.55, "RPBE": 0.53, "optB86b-vdW": 0.55}, {"member": "Zn", "r²SCAN": 0.3, "PBEsol": 0.35, "RPBE": 0.32, "optB86b-vdW": 0.35}, {"member": "Ru", "r²SCAN": 0.65, "PBEsol": 0.58, "RPBE": 0.61, "optB86b-vdW": 0.58}, {"member": "Rh", "r²SCAN": 0.44, "PBEsol": 0.42, "RPBE": 0.44, "optB86b-vdW": 0.42}, {"member": "Pd", "r²SCAN": 0.42, "PBEsol": 0.41, "RPBE": 0.43, "optB86b-vdW": 0.42}, {"member": "Ag", "r²SCAN": 0.41, "PBEsol": 0.42, "RPBE": 0.44, "optB86b-vdW": 0.43}, {"member": "Ir", "r²SCAN": 0.51, "PBEsol": 0.47, "RPBE": 0.51, "optB86b-vdW": 0.47}], "agreement": {"margin": 0.05, "PBEsol against r²SCAN": {"on_each_member's_sign": {"agree": 15, "disagree": 0}, "on_each_pair's_order": {"agree": 90, "disagree": 0, "too_close_to_tell": 15}, "mean_difference": -0.026, "mean_absolute_difference_as_percent_of_the_mean_size": 8.3, "mean_absolute_difference_in_changes_between_members_as_percent_of_their_mean_size": 23.7}, "RPBE against r²SCAN": {"on_each_member's_sign": {"agree": 15, "disagree": 0}, "on_each_pair's_order": {"agree": 92, "disagree": 0, "too_close_to_tell": 13}, "mean_difference": -0.0193, "mean_absolute_difference_as_percent_of_the_mean_size": 5.7, "mean_absolute_difference_in_changes_between_members_as_percent_of_their_mean_size": 17.0}, "optB86b-vdW against r²SCAN": {"on_each_member's_sign": {"agree": 15, "disagree": 0}, "on_each_pair's_order": {"agree": 88, "disagree": 0, "too_close_to_tell": 17}, "mean_difference": -0.0253, "mean_absolute_difference_as_percent_of_the_mean_size": 8.1, "mean_absolute_difference_in_changes_between_members_as_percent_of_their_mean_size": 23.5}}}]}